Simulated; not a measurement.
{"formula": "NbS2", "space_group": "R-3m", "property": "optical response and colour of a metal", "method": {"name": "r²SCAN+rVV10", "program": "dft", "known_error": "In our tests on 21 metals, its reflectance near 633 nm missed the measured one by 4 percentage points in the median, but by 19 to 28 in copper, TiN and AuAl₂, and in an earlier test by 38 in VN."}, "notes": ["The spectrum is that of independent particles, without local fields or spin–orbit coupling. The free electrons' damping isn't calculated, but taken as 0.1 eV. The transitions between bands are smeared by 0.1 eV, and their lifetimes, which would smooth peaks and dips, are left out.", "Local fields would change ε most for light polarised perpendicular to its layers.", "The lowest plasmon is taken as the first energy at which ε₁ rises through zero with an ε₂ under 2, or under 5 if that zero is sharp. The strongest peak of energy loss can lie far higher. Over 8 eV ε₁ often grazes zero, so the plasmon can be many eV wide, and another zero could have counted. Its energy hasn't been tested against measurement."], "caution": "The crystal's structure or ground state is in some doubt; see the notes after the results.", "values": {"unscreened_plasma_energy_of_free_electrons_eV": 4.4, "least_unscreened_plasma_energy_over_polarisations_eV": 1.34, "polarisation_of_plasmon_and_onset": "across c", "lowest_plasmon_eV": 21.37, "interband_onset_eV": null, "reflectance_percent": {"450 nm": 19, "550 nm": 35, "633 nm": 46, "650 nm": 47}, "permittivity_at_633_nm": {"ε1": -0.83, "ε2": 5.8}, "dip_in_reflectance": {"wavelength_nm": 420, "reflectance_percent": 17}, "interband_ε2": {"0.5 eV": 0.51, "0.75 eV": 4.6, "1 eV": 11, "1.25 eV": 10, "1.5 eV": 10, "2 eV": 5.2, "3 eV": 2.4, "5 eV": 10}, "plasmonic_quality_−ε1/ε2_at_633_nm": 0.14, "colour_CIELAB": {"L*": 66, "a*": 9, "b*": 25, "C*": 26}, "sunlight_absorbed_by_an_opaque_piece_percent": 56, "daylight_through_a_10_nm_film_percent": 60, "width_of_hyperbolic_range_eV": 0.38, "absorption_of_a_small_sphere_in_water_um2_per_um3": {"400 to 700 nm": 23, "700 to 1350 nm": 7.2}, "mean_interband_ε2_from_800_to_2500_nm": 7.9}, "structure": {"cell": {"a": 3.373, "c": 18.238}, "sites": [["Nb", "3a", 0, 0, 0], ["S", "6c", 0, 0, 0.2495]], "relaxed_in": "r²SCAN+rVV10", "starting_structure": "a calculated one from the Materials Project"}, "ground_state": {"method": "r²SCAN+rVV10", "program": "dft", "energy_above_hull_meV_per_atom": 50, "magnetic_order": "none"}, "notes_on_the_results": {"notes": ["A reflectance is a flat surface's at normal incidence, and the colour is that of its mirror reflection in daylight. They and ε are means over polarisations. The film is free-standing, and the sunlight is AM1.5G. The sphere is far smaller than the wavelength, and a value for a range is a mean over photon energy. The dip is the lowest clear local minimum from 390 to 750 nm, and its place is only rough.", "The crystal is so anisotropic that the film is calculated from the whole tensor of ε, and not from its mean. The film's value is the daylight that passes through flat grains which are much wider than the wavelength, averaged over all their orientations, for unpolarised light that falls face on. A single crystal 10 nm thick would pass 56 to 64%, depending on its orientation. A film whose grains are far smaller than its thickness would pass 60%, by Bruggeman's effective medium. We haven't tested either model of the grains against a measured film, and grains of a size between them can give a value outside both.", "The free electrons' plasma energy is 4.40 eV (5.3 across c and 1.3 along c). The plasmon is given for light polarised across c, where the crystal conducts best. That polarisation's ε₁ first rises through zero at 2.38 eV, but with an ε₂ of 3.4 that is too damped to count as a plasmon. With such a loss a zero counts only if its width is under a fifth of its energy, and this one's is 0.61 eV. The lowest zero that is sharp, or has little loss, is the plasmon at 21.37 eV.", "Up to 8 eV, the mean ε₂ of the transitions between bands has local peaks of 11 at 1.2 eV and 12 at 5.4 eV. For light polarised across c, the ε₂ of the transitions between bands is already over 1 at 0.3 eV, the lowest energy that is looked at, so no onset is given. But it falls under 1 higher up. Counting only energies below 5 eV, it stays there longest from 0.34 eV, and that stretch ends at 0.55 eV. A clear window, in which it stays under 1 just above the plasmon, is looked for only where the plasmon lies under 5 eV.", "At 633 nm, by axis, ε is −5.0 + 6.6i across c and 7.6 + 4.1i along c. Depending on the polarisation, it reflects 57% across c and 26% along c, a contrast of 31 points.", "Between 0.5 and 5 eV, a small sphere of it in water absorbs with its most prominent peak at 2.21 eV, where its cross-section for each volume is 39 μm² per μm³ and ε is −2.4 + 3.9i for the polarisation that absorbs most. The sphere's plasmon needs ε₁ near −3.5 and a small ε₂.", "From 0.47 eV to 0.85 eV the crystal is hyperbolic: ε₁ is negative for one polarisation and positive for another, and in both larger in size than ε₂. The loss matters least at 0.56 eV, where ε is −67 + 17i across c and 4.5 + 1.1i along c. Its lower end is set by the positive ε₁, where ε is 1.7 + 1.9i along c. Its upper end is set by the negative ε₁, where ε is −16 + 16i across c.", "The remaining notes are on the crystal's structure and ground state.", "The crystal lies 50 meV per atom above another structure of this formula, one from the Materials Project in space group P6_3/mmc."]}, "run_times": {"this_property": ["r²SCAN+rVV10 single point with independent-particle optics (3 atoms, 1,323 k-points, 23 empty bands): 2.4 min on 4 vCPUs (Intel Xeon)."]}}